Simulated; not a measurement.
{"property": "formation energy and charge levels of a defect in a 2D semiconductor or insulator", "host": "monolayer HfS₂ (1T)", "formula": "HfS2", "defect": "Na on a site of Hf", "symbol": "Na_Hf", "series": ["Atoms on a site of Hf, in monolayer HfS₂, with what is put in changing", "Monolayers with Na on the site of a cation, with the host changing"], "method": "Plane-wave PAW DFT in our DFT code, on a free-standing monolayer that repeats only in its plane, with no symmetry and no vibrations. r²SCAN+rVV10 made 84 rough relaxations in a cell of 36 sites at one k-point, from different sites, remade bonds, random moves and net spins, and from the lowest neutral shapes among 120 relaxations in a learned potential. The search had no starts from the learned potential PET-MAD. In 3,051 other cases its starts gave a neutral form over 0.1 eV (4% of a typical gap) below the other first starts' in 1.0%, and such a form of another defect in 2.4%. That test covered only neutral states. r²SCAN+rVV10 relaxed the lowest few at each charge in the main cell of 108 sites at Γ, and HSE06, which has no dispersion here, relaxed the lowest few of those, and each charge's shape at the next. r²SCAN+rVV10 also tried HSE06's lowest. rev-vdW-DF2 relaxed only r²SCAN+rVV10's lowest, or failing that HSE06's. Each of these three functionals has its own lattice, which is held. Forces were brought under 0.025 eV/Å. The charges from −2 to +2 were tried. The screened hybrid is a single point on HSE06's structure. It is r²SCAN with a share of exact exchange that follows the sheet's calculated screening, from 10% at short range to 100% at long range. Spin–orbit coupling is only in the values that name it, which are single points with any moment along the normal. Each listed charge's lowest state in the main cell was tested by our DFT code's search for lower electronic states. A charged cell is corrected to a lone defect by our own form of the dielectric-slab correction (after Komsa and others, Phys. Rev. X 4, 031044), with r²SCAN+rVV10's static polarisabilities and the far atoms' potentials.", "lab_check_and_known_error": "This kind missed its lab check for levels, sites and ionisation energies, and passed it for the type of doping. The levels were measured by tunnelling in Mo and W dichalcogenides on substrates, while these sheets are free, and are themselves uncertain by 0.1 to 0.35 eV. With spin–orbit shifts added, HSE06's one-electron levels missed 21 measured depths by 0.30 eV on average (14% of the gap, against a mark of 10%), mostly by being shallower, and ordered 87% of clearly different pairs rightly. Its charge transition levels missed 12 by 0.29 eV (15%), the screened hybrid's by 0.27 (14%), and both ordered only 55% rightly. HSE06 had the measured type of doping in 24 of 26 cases, and the site, shape or spin in 10 of 14, some of them measured on thicker crystals, and two hosts' ionisation energies missed by 3% on average. Before doubtful measurements were set aside those were 25 of 29, 10 of 15 and, for three hosts, 6%. No formation energy was checked against a measurement. In r²SCAN+rVV10, and mostly in Mo and W dichalcogenides, a cell about twice as large moved formation energies and levels by 0.02 eV on average (under 1% of the mean energy or gap), though a shallow carrier's can move by 0.2. In that functional VASP repeated 49 formation energies to 0.02 eV on average (0.7% of their mean size), and 99 levels to under 0.01 eV (0.3% of the gap). In 59 cases from across this kind, a search with three times the starts found an HSE06 state that was over 0.1 eV lower (4% of a typical gap) at 10 of 195 charges, by up to 0.85 eV, though at none in a Mo or W dichalcogenide.", "definitions": "A defect counts as named while its guests stay near their sites and no other atom leaves its own by most of a bond. Other defects of the same atoms, such as swaps, weren't searched in full. Charge transition levels are thermodynamic, between the lowest shapes and spins found at each charge, and include the weakly screened energy of charging a sheet in vacuum. Of the band gaps, only the screened hybrid's and G₀W₀'s have that energy too, so a level just beyond another method's edge (a negative depth) can be inside a free sheet's gap. The screened hybrid's depths can be a few tenths of an eV too large, as its gap is mostly wider than G₀W₀'s and lacks spin–orbit coupling. A substrate or a dielectric would narrow the gap, and make donors and acceptors shallower. A carrier spreads over the cell if its mean weight on the outer half of the atoms is over 60% of that on all. A charge that is only such a carrier isn't counted, and a method that doesn't hold a charge has no value for its levels. A defect that is positive at mid-gap acts as a donor, and one that is negative as an acceptor, while a neutral one may still be a deep trap. There two charges are given where a level lies within 0.1 eV, and a neutral defect's spread carrier counts as given up. The screening length is 2π times the in-plane polarisability. One-electron levels are Kohn–Sham eigenvalues above that method's valence band, aligned by the far atoms with no charge correction. They're among the ten bands on either side of the last filled one, less those that spread over the cell. Without spin or spin–orbit coupling each holds two electrons. HSE06's solid reservoirs have r²SCAN+rVV10's cells, which are scaled to its own minimum unless they hold layers, chains or molecules. In a limit that is rich in one of the host's elements, the monolayer sets the other's, and no further compound is considered. A method in which the monolayer is unstable against its elements has no such limits. Heights count from the bent sheet, and nearest atoms are in Å from the defect's middle, with z along the normal. Moments are Hirshfeld's. A small v is a vacancy.", "notes": ["In HSE06 and r²SCAN+rVV10 neutral Na_Hf is metastable, since the same atoms are lower as another defect, which is described at the end. No barrier between them was calculated, and no other neutral value is of that form.", "Na_Hf(0) is counted, in r²SCAN+rVV10 and the runs that start from it, with another shape. There: One Na lies 0.29 Å along the normal and 0.10 Å sideways from a site of Hf, with 6 S at 2.66, 2.71 (×2), 2.76, 2.86 and 3.08 Å and 6 Hf at 3.55, 3.59 (×2), 3.63, 3.66 and 3.70 Å. Of the host's atoms, these have drawn together: S–S from 3.63 to 2.11 Å. Of the host's atoms, these have drawn apart: Hf–S from 2.54 to 3.51 Å. The sheet bends by 0.3 Å across the cell.", "At the charge +2 an atom drifted away from the sheet in at least one method, so the levels and the stable charges leave it out.", "At the charge +1 a relaxation of the main cell gave no result in HSE06, so a state or a level may be missing.", "The charge -3 wasn't tried, and may be stable too."], "host_values": {"lattice_constants_Å": {"HSE06": [3.649], "r²SCAN+rVV10": [3.633], "rev-vdW-DF2": [3.629]}, "bonds_in_HSE06_Å": {"Hf–S": [2.55]}, "band_gap_eV": {"HSE06": 2.18, "screened hybrid": 3.05, "r²SCAN+rVV10": 1.63, "rev-vdW-DF2": 1.22, "r²SCAN+rVV10 with spin–orbit coupling": 1.56, "G₀W₀ from r²SCAN, on HSE06's structure": 3.04}, "valence_band_from_the_vacuum_eV": {"HSE06": -7.06, "screened hybrid": -7.5, "r²SCAN+rVV10": -6.71, "rev-vdW-DF2": -6.52, "r²SCAN+rVV10 with spin–orbit coupling": -6.64}, "static_screening_length_in_r²SCAN+rVV10_Å": 101.8, "carriers_trapped_by_the_perfect_sheet": {"about": "In the same cells and methods, the sheet with no defect was searched for a pair of holes or of electrons that traps itself, from joined atoms and broken bonds, and in HSE06 for a single carrier, from a few distortions. A positive depth means that they are lower trapped than in the band, and a negative one that the state is metastable. No barrier to trapping was calculated, and none of this was checked against a measurement.", "states": [{"carriers": "two holes", "structure_in_HSE06": "Of the host's atoms, these have drawn together: S–S from 3.65 to 2.09 Å. Of the host's atoms, these have drawn apart: Hf–S from 2.55 to 3.66 Å (×2). The sheet bends by 0.2 Å across the cell.", "transition": "(+2/0)", "above_the_valence_band_eV": {"HSE06": -0.27, "screened hybrid": 0.06, "r²SCAN+rVV10": -0.7}}]}, "formation_energy_eV_per_formula_unit": {"HSE06": -5.32, "r²SCAN+rVV10": -5.21, "rev-vdW-DF2": -4.72}}, "formation_energy_when_neutral_eV": {"caution": "Some of these results are doubtful; see the notes after them.", "from bcc Na and hcp Hf": {"HSE06": 6.64, "r²SCAN+rVV10": 6.43, "rev-vdW-DF2": 5.71}, "on the two limits": "They are lower bounds, since a guest's own compounds with the host's elements may form first, which can raise them by several eV.", "Hf-rich, with Na from bcc Na": {"HSE06": 6.64, "r²SCAN+rVV10": 6.43, "rev-vdW-DF2": 5.71}, "S-rich, with Na from bcc Na": {"HSE06": 1.33, "r²SCAN+rVV10": 1.22, "rev-vdW-DF2": 0.99}, "notes_on_the_results": {"caution": ["The defect overlaps its images, so this value depends on the cell's size. In r²SCAN+rVV10 it moves by +0.13 eV from Γ to the zone's boundary. In rev-vdW-DF2 a carrier spreads over the cell, unlike in HSE06. At the charge 0, r²SCAN+rVV10 has another shape or spin than HSE06, and rev-vdW-DF2 starts from that. At the charge 0 the same atoms were 0.6 eV lower as another defect, in HSE06, which isn't counted."]}}, "charge_with_the_Fermi_level_at_mid_gap": {"HSE06": "-1", "screened hybrid": "-1", "r²SCAN+rVV10": "-1", "rev-vdW-DF2": "-1"}, "charges_stable_within_the_gap": {"HSE06": [0, -1, -2], "screened hybrid": [0, -1, -2]}, "charge_transition_levels": [{"transition": "(0/-1)", "caution": "Some of these results are doubtful; see the notes after them.", "from_the_vacuum_eV": {"HSE06": -6.56, "screened hybrid": -6.63, "r²SCAN+rVV10": -6.47, "rev-vdW-DF2": -6.31, "r²SCAN+rVV10 with spin–orbit coupling": -6.45}, "above_the_valence_band_eV": {"HSE06": 0.5, "screened hybrid": 0.86, "r²SCAN+rVV10": 0.24, "rev-vdW-DF2": 0.21, "r²SCAN+rVV10 with spin–orbit coupling": 0.19}, "below_the_conduction_band_eV": {"HSE06": 1.68, "screened hybrid": 2.19, "r²SCAN+rVV10": 1.39, "rev-vdW-DF2": 1.01, "r²SCAN+rVV10 with spin–orbit coupling": 1.38}, "notes_on_the_results": {"caution": ["In rev-vdW-DF2 a carrier spreads over the cell, unlike in HSE06. At the charge 0, r²SCAN+rVV10 has another shape or spin than HSE06, and rev-vdW-DF2 starts from that. At the charge 0 the same atoms were 0.6 eV lower as another defect, in HSE06, which isn't counted."]}}, {"transition": "(-1/-2)", "caution": "Some of these results are doubtful; see the notes after them.", "from_the_vacuum_eV": {"HSE06": -5.42, "screened hybrid": -5.59, "r²SCAN+rVV10": -5.65, "rev-vdW-DF2": -5.72, "r²SCAN+rVV10 with spin–orbit coupling": -5.71}, "above_the_valence_band_eV": {"HSE06": 1.64, "screened hybrid": 1.9, "r²SCAN+rVV10": 1.06, "rev-vdW-DF2": 0.79, "r²SCAN+rVV10 with spin–orbit coupling": 0.93}, "below_the_conduction_band_eV": {"HSE06": 0.54, "screened hybrid": 1.15, "r²SCAN+rVV10": 0.57, "rev-vdW-DF2": 0.43, "r²SCAN+rVV10 with spin–orbit coupling": 0.63}, "notes_on_the_results": {"caution": ["In r²SCAN+rVV10, rev-vdW-DF2 and r²SCAN+rVV10 with spin–orbit coupling a carrier spreads over the cell, unlike in HSE06."]}}], "agreement_of_the_methods": "HSE06, r²SCAN+rVV10 and rev-vdW-DF2 agree on the sign of the formation energy from the elements, and span 0.93 eV, or 14% of the largest. HSE06, screened hybrid, r²SCAN+rVV10 and rev-vdW-DF2 agree on its charge at mid-gap. From the vacuum, the 4 functionals' (0/-1) levels span 0.32 eV, or 15% of HSE06's gap. From the vacuum, the 4 functionals' (-1/-2) levels span 0.30 eV, or 14% of HSE06's gap.", "states": [{"charge": 0, "method": "HSE06", "net_spin_μB": 1, "structure": "One Na lies 0.89 Å along the normal from a site of Hf, with 6 S at 2.63 (×2), 2.68, 3.01 and 3.03 (×2) Å and 6 Hf at 3.67 (×2), 3.88 (×2) and 3.91 (×2) Å. Of the host's atoms, these have drawn together: S–S from 3.65 to 1.98 Å. Of the host's atoms, these have drawn apart: Hf–S from 2.55 to 3.74 Å and Hf–S from 2.55 to 3.75 Å. The sheet bends by 0.4 Å across the cell.", "largest_moments_μB": ["S 0.41", "S 0.41"], "Bader_charges_e": ["Na +0.85"], "one_electron_levels_in_the_gap_eV": {"HSE06": ["1.14: down, empty, 88% on S, 10% on Hf"], "r²SCAN+rVV10 with spin–orbit coupling": ["0.08: empty"]}, "nearest_atoms": ["Na 0.00 0.00 -1.26", "S -0.66 1.53 1.27", "S -1.66 -0.19 1.27", "S 1.79 -1.03 0.93", "S -0.02 -2.52 -2.00", "S 2.17 1.28 -2.00", "S -2.24 1.29 -1.95", "Hf 1.78 -3.08 -0.37", "Hf 3.56 0.00 -0.37", "Hf -2.06 3.18 -0.41", "Hf -3.78 0.19 -0.41", "Hf -1.75 -3.43 -0.60", "Hf 2.09 3.23 -0.60"], "next_states_found": [{"higher_by_eV": {"HSE06": 0.01}, "net_spin_μB": 1, "structure": "One Na lies 0.37 Å along the normal and 0.16 Å sideways from a site of Hf, with 6 S at 2.65, 2.69, 2.73, 2.79 and 3.02 (×2) Å and 6 Hf at 3.57, 3.59, 3.61, 3.69, 3.76 and 3.78 Å. Of the host's atoms, these have drawn together: S–S from 3.65 to 2.09 Å. Of the host's atoms, these have drawn apart: Hf–S from 2.55 to 3.58 Å. The sheet bends by 0.3 Å across the cell."}]}, {"charge": -1, "method": "HSE06", "net_spin_μB": 0, "structure": "One Na lies 0.22 Å along the normal from a site of Hf, with 6 S at 2.69, 2.73 (×2), 2.79 (×2) and 3.20 Å and 6 Hf at 3.56 (×3), 3.58, 3.65 and 3.76 Å. Of the host's atoms, these have drawn together: S–S from 3.65 to 2.09 Å. Of the host's atoms, these have drawn apart: Hf–S from 2.55 to 3.59 Å. The sheet bends by 0.2 Å across the cell.", "Bader_charges_e": ["Na +0.84"], "one_electron_levels_in_the_gap_eV": {"HSE06": [], "r²SCAN+rVV10 with spin–orbit coupling": []}, "charge_correction_eV": 0.5, "nearest_atoms": ["Na 0.00 0.00 -0.20", "S 0.00 2.22 1.38", "S -2.01 -1.10 1.39", "S 0.05 -2.34 -1.51", "S 1.80 -1.13 1.61", "S -2.00 1.20 -1.61", "S 2.64 1.27 -1.49", "Hf -3.56 0.02 -0.11", "Hf -1.79 3.10 -0.11", "Hf -1.80 -3.06 -0.05", "Hf 1.74 -3.10 0.06", "Hf 3.59 -0.08 0.48", "Hf 1.79 3.28 0.19"], "next_states_found": [{"higher_by_eV": {"HSE06": 0.32}, "net_spin_μB": 0, "structure": "One Na lies 0.86 Å along the normal from a site of Hf, with 6 S at 2.66 (×2), 2.72, 2.84 (×2) and 3.06 Å and 6 Hf at 3.71 (×2), 3.74 (×2) and 3.80 (×2) Å. Of the host's atoms, these have drawn together: S–S from 3.65 to 2.10 Å. Of the host's atoms, these have drawn apart: Hf–S from 2.55 to 3.48 Å (×2). The sheet bends by 0.4 Å across the cell."}, {"higher_by_eV": {"HSE06": 0.86}, "net_spin_μB": 2, "structure": "One Na lies 0.19 Å along the normal from a site of Hf, with 6 S at 2.70, 2.73 (×3) and 2.83 (×2) Å and 6 Hf at 3.55 (×2), 3.67 (×2) and 3.70 (×2) Å. The sheet bends by 0.2 Å across the cell."}]}, {"charge": -2, "method": "HSE06", "net_spin_μB": 1, "structure": "One Na lies 0.05 Å sideways from a site of Hf, with 6 S at 2.73 (×5) and 2.90 Å and 6 Hf at 3.52 (×2), 3.57 (×2) and 3.70 (×2) Å.", "largest_moments_μB": ["S 0.63", "S 0.06", "S 0.06", "S 0.06", "S 0.06"], "Bader_charges_e": ["Na +0.84"], "one_electron_levels_in_the_gap_eV": {"HSE06": ["0.75: down, empty, 88% on S, 8% on Hf"], "r²SCAN+rVV10 with spin–orbit coupling": []}, "charge_correction_eV": 1.93, "nearest_atoms": ["Na 0.00 0.00 -0.03", "S 0.00 -2.31 -1.49", "S 1.99 -1.08 1.49", "S -1.99 -1.08 1.49", "S 1.96 1.16 -1.54", "S -1.96 1.16 -1.55", "S 0.00 2.53 1.39", "Hf 1.78 -3.04 0.02", "Hf -1.78 -3.04 0.02", "Hf 3.57 0.03 0.01", "Hf -3.57 0.04 0.01", "Hf -1.87 3.18 -0.26", "Hf 1.87 3.18 -0.26"], "next_states_found": [{"higher_by_eV": {"HSE06": 0.25}, "net_spin_μB": 1, "structure": "One Na lies on a site of Hf, with 6 S at 2.76 (×5) and 2.77 Å and 6 Hf at 3.56 Å."}]}], "lowest_neutral_shapes_of_the_search": [{"method": "r²SCAN+rVV10, roughly, in the small cell", "above_the_lowest_eV": 0.0, "net_spin_μB": 1, "structure": "One Na lies 0.46 Å along the normal and 0.16 Å sideways from a site of Hf, with 6 S at 2.65, 2.71 (×2), 2.83, 2.87 and 2.96 Å and 6 Hf at 3.53, 3.59, 3.62, 3.67, 3.71 and 3.80 Å. Of the host's atoms, these have drawn together: S–S from 3.63 to 2.10 Å. Of the host's atoms, these have drawn apart: Hf–S from 2.54 to 3.60 Å. The sheet bends by 0.2 Å across the cell."}, {"method": "r²SCAN+rVV10, roughly, in the small cell", "above_the_lowest_eV": 0.31, "net_spin_μB": 1, "structure": "One Na lies 0.65 Å along the normal from a site of Hf, with 6 S at 2.61 (×2), 2.66, 2.90 (×2) and 2.92 Å and 6 Hf at 3.59 (×2), 3.79 (×2) and 3.86 (×2) Å. Of the host's atoms, these have drawn together: S–S from 3.63 to 2.00 Å. Of the host's atoms, these have drawn apart: Hf–S from 2.54 to 3.75 Å and Hf–S from 2.54 to 3.76 Å."}, {"method": "r²SCAN+rVV10, roughly, in the small cell", "above_the_lowest_eV": 0.39, "net_spin_μB": 1, "structure": "One S lies 0.64 Å beyond the sheet's outer plane of atoms, with 1 S at 2.04 Å and 1 Na at 2.71 Å. One Na lies 0.56 Å along the normal from a site of Hf, with 6 S at 2.61 (×3), 2.71, 2.91 and 3.12 Å and 6 Hf at 3.58, 3.60, 3.70, 3.73 and 3.84 (×2) Å. A site of S is empty, and around it Hf–Hf is 4.18 Å, against 3.63 Å in the perfect sheet. Those two sites are 2.54 Å apart."}, {"method": "r²SCAN+rVV10, roughly, in the small cell", "above_the_lowest_eV": 0.71, "net_spin_μB": 1, "structure": "One Na lies on a site of Hf, with 6 S at 2.74 Å and 6 Hf at 3.62 Å."}], "the_same_neutral_atoms_as_another_defect": {"lower_by_eV": {"HSE06": 0.56, "r²SCAN+rVV10": 0.51}, "method": "HSE06", "net_spin_μB": 1, "structure": "One Na lies 1.51 Å beyond the sheet's outer plane of atoms, in line with a site of Hf along the normal, with 3 S at 2.67, 2.69 and 2.82 Å. A site of Hf is empty, and around it S–S is 2.10, 3.17, 3.36, 3.52, 3.58 (×2), 3.60, 3.79 (×2), 3.84, 3.90 and 4.07 Å, against 3.56 and 3.65 Å in the perfect sheet. Of the host's atoms, these have drawn together: S–S from 3.56 to 2.10 Å. The sheet bends by 0.5 Å across the cell."}, "run_times": ["r²SCAN+rVV10 single point in our DFT code (36 atoms): 14 s on 4 vCPUs (AMD EPYC).", "r²SCAN+rVV10 rough relaxations of the search, up to eight in turn, in our DFT code, 16 runs (36 atoms): 58 to 3,667 s each on 4 vCPUs (AMD EPYC 9755).", "relaxations with a learned potential, and not DFT (36 atoms): 14 s on one shared H100.", "r²SCAN+rVV10 single point in our DFT code, 6 runs (108 atoms): 43 to 254 s each on 16 vCPUs (AMD EPYC, AMD EPYC 9755, Intel Xeon Platinum 8375C).", "r²SCAN+rVV10 relaxation in our DFT code, 13 runs (108 atoms): 181 to 2,540 s each on 16 vCPUs (AMD EPYC 9755).", "HSE06 single point in our DFT code (108 atoms): 17 s on one H200.", "HSE06 relaxation in our DFT code, 16 runs (108 atoms): 12 to 57 s each on one H100.", "r²SCAN+rVV10 search for a lower electronic state in our DFT code, 5 runs (108 atoms): 381 to 640 s each on 16 vCPUs (AMD EPYC 9755).", "HSE06 search for a lower electronic state in our DFT code, 6 runs (108 atoms): 34 to 62 s each on one H100.", "screened hybrid single point in our DFT code (108 atoms): 38 s on one H200.", "screened hybrid single point with a search for a lower electronic state in our DFT code, 4 runs (108 atoms): 43 to 109 s each on one H100.", "rev-vdW-DF2 single point in our DFT code (108 atoms): 30 s on 16 vCPUs (AMD EPYC).", "rev-vdW-DF2 relaxation with a search for a lower electronic state in our DFT code, 4 runs (108 atoms): 232 to 1,500 s each on 16 vCPUs (AMD EPYC 9755, Intel Xeon 6975P-C).", "r²SCAN+rVV10 spin–orbit single point in our DFT code (108 atoms): 22 s on one H100.", "r²SCAN+rVV10 spin–orbit single point with a search for a lower electronic state in our DFT code, 4 runs (108 atoms): 19 to 54 s each on one H100."]}